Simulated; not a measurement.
{"what": "Decomposition of SiBr4 in the gas", "formula": "SiBr4", "about": "The first step by which one uncharged molecule falls into two, in the gas, which competes with atomic layer deposition. Routes of several steps, chains of radicals, reactions between molecules and those on surfaces weren't searched, and any of them can be far faster. The molecule is a precursor, a co-reactant or a possible by-product of a cycle that deposits a conductor, and may never have been made. Formulas show which atoms are joined, and no multiple bonds.", "method": {"program": "The DFT code, in Gaussian basis sets, with all electrons and scalar relativity (X2C), but for the values that are marked as in plane waves.", "search": "The learned potential OrbMol-v2 searched each species' shapes, conformers and spins. It also ranked the breaking of every bond outside a ring, and the usual eliminations, in which an atom or group moves through a ring of up to six to another that then leaves. It sought the saddles of up to six with low products. DFT followed the loss of each ligand from a metal, and what the potential found likeliest of the rest. Retro-ene steps, those that break two bonds of a ring, and most within one alkyl group weren't searched.", "structures": "The lowest few forms of each low spin, and the saddles, were relaxed in PBE0-D3(BJ), which also gave the harmonic vibrations. That used x2c-TZVPPall on C and H, and the energies' basis on other atoms.", "energies": "Single points on those structures, each with a search for lower electronic states, in x2c-TZVPPall (quadruple zeta from K on) with added diffuse functions, and with no counterpoise correction. Open shells are unrestricted, and so is a singlet where that lowers it. Each species has the spin that is lowest in ωB97M-V, which is the main method, and a saddle has the molecule's. ωB97M(2) is a double hybrid, which can fail badly for a partly filled d shell.", "CCSD(T)": "On restricted Hartree–Fock orbitals, in x2c-TZVPPall, plus MP2's change on going to x2c-QZVPPall with added diffuse functions. Hf to Hg instead have cc-pwCVTZ-PP and cc-pwCVQZ-PP, with core potentials. The valence is correlated, with any shells just under it. It isn't extrapolated to a complete basis.", "plane_waves": "Four functionals that are used on metals' surfaces are shown for comparison, and enter no rate. They are PAW single points on the same structures and spins, with 10 Å or more between periodic images, and cutoffs centred on 510 or 570 eV. RPBE has no dispersion, and optB88-vdW is close kin to rev-vdW-DF2, so their agreement shows little.", "thermal_terms": "An ideal gas of rigid rotors with unscaled harmonic vibrations, in one conformer. The entropy of modes under about 100 cm⁻¹ is damped by Grimme's formula. All the methods share these terms, and the spin–orbit shift.", "charges_and_bond_orders": "Intrinsic charges come from the DFT code's own form of intrinsic atomic orbitals, and bond orders are Wiberg–Mayer indices in similar orbitals.", "rates": "A channel with a saddle has transition-state theory's rate, with no tunnelling. One without is a rough ceiling, as no path was calculated: the equilibrium constant, times the rate at which its products would rejoin at every collision of hard spheres 5 Å across. That ceiling and kT/h cap every channel. A barrier to rejoining, a change of spin or the need to line up can make the real rate lower by powers of ten. Each is then slowed to 100 Pa of N2 by Lindemann and Hinshelwood's formula, with strong collisions and harmonic states. They're forward rates alone, and an error of 10 kJ/mol changes one 8-fold at 300 °C. The shared entropies' error can be tenfold too, and isn't in the spread."}, "check_against_measurements": "On 36 measured main-group bond enthalpies (nearly all to H, halogens or alkyls, and none of them to Ga or In), ωB97M-V is off by a mean of 10 kJ/mol (3.1%), and passes the marks that were set beforehand. Against 5 measured rates of silanes' and aluminium alkyls' eliminations at high pressure, the rates were off by a mean factor of 18.1 in ωB97M-V, 19.8 in PBE0-D3(BJ) and 86.0 in r²SCAN-D4. As free-energy barriers, in ωB97M-V, 8 differences between them of over 0.2 eV (0.68 on average) were 29% off, and 100% had the right sign. So ωB97M-V missed our pass mark (tenfold, with differences under 50% off and 85% right in sign). No transition metal's rate was checked, nor the slowing at low pressure.", "searched": {"starts_of_the_molecule": 16, "channels_ranked_by_the_learned_potential": 2, "saddles_sought": 0, "saddles_that_it_found": 0}, "channels": [{"reaction": "SiBr4 → SiBr3 + Br", "how": "a covalent bond breaks", "products_less_the_molecule": {"enthalpy_at_298_K_kJ_per_mol": {"ωB97M-V": 362.1, "PBE0-D3(BJ)": 355.2, "r²SCAN-D4": 351.8, "ωB97M(2)": 370.0, "CCSD(T)": 366.7}, "agreement": "They agree on its sign, and span 18 kJ/mol, or 5% of ωB97M-V's.", "the_same_in_plane_waves": {"rev-vdW-DF2": 345.1, "r²SCAN+rVV10": 355.4, "optB88-vdW": 341.3, "RPBE": 315.7}, "spin–orbit_shift_within_those_kJ_per_mol (only degenerate radicals' and atoms' first-order lowering)": -15.4, "PBE0-D3(BJ)_entropy_at_298_K_and_1_bar_J_per_mol_K": 154}, "ceiling_on_the_forward_rate_at_300_°C": {"log10_per_s_in_100_Pa_of_N2": {"ωB97M-V": -16.6, "PBE0-D3(BJ)": -16.0, "r²SCAN-D4": -15.8, "ωB97M(2)": -17.3, "CCSD(T)": -17.0}, "in_ωB97M-V": {"at_high_pressure": {"log10_per_s": -15.2, "Arrhenius_energy_kJ_per_mol": 361, "log10_of_the_prefactor_per_s": 17.7}, "log10_of_the_share_of_10_Pa_of_this_reactant_that_this_step_alone_would_split_at_equilibrium": -10.4}}}], "these_channels_together": {"conditions": "10 Pa of the vapour in 100 Pa of N2. In ωB97M-V at 300 °C the fastest is SiBr4 → SiBr3 + Br, which has only a ceiling. It's for single molecules, with no oligomer counted.", "fastest_of_them_at_300_°C": "the same in every method", "log10_of_the_ceiling_on_the_forward_rate_per_s": {"100 °C": {"ωB97M-V": -33.3, "PBE0-D3(BJ)": -32.4, "r²SCAN-D4": -32.0, "ωB97M(2)": -34.4, "CCSD(T)": -34.0}, "200 °C": {"ωB97M-V": -23.1, "PBE0-D3(BJ)": -22.4, "r²SCAN-D4": -22.1, "ωB97M(2)": -23.9, "CCSD(T)": -23.6}, "300 °C": {"ωB97M-V": -16.6, "PBE0-D3(BJ)": -16.0, "r²SCAN-D4": -15.8, "ωB97M(2)": -17.3, "CCSD(T)": -17.0}, "400 °C": {"ωB97M-V": -12.1, "PBE0-D3(BJ)": -11.7, "r²SCAN-D4": -11.4, "ωB97M(2)": -12.7, "CCSD(T)": -12.4}}, "spread_across_methods_in_powers_of_ten": {"100 °C": 2.4, "200 °C": 1.9, "300 °C": 1.5, "400 °C": 1.2}, "°C_at_which_the_ceiling_on_the_forward_rate_reaches_0.01_per_s": {"ωB97M-V": "over 800", "PBE0-D3(BJ)": "over 800", "r²SCAN-D4": "over 800", "ωB97M(2)": "over 800", "CCSD(T)": "over 800"}, "°C_at_which_SiBr4 → SiBr3 + Br_alone_would_split_1%_of_10_Pa_of_its_reactant_at_equilibrium": {"ωB97M-V": "over 800", "PBE0-D3(BJ)": "over 800", "r²SCAN-D4": "over 800", "ωB97M(2)": "over 800", "CCSD(T)": "over 800"}}, "species": [{"species": "SiBr4", "spin_in_ωB97M-V": "singlet", "in_PBE0-D3(BJ)": {"bond_lengths_Å": {"Si–Br": [2.19]}, "dipole_moment_D": 0.0, "highest_filled_level_eV": -8.65, "orbital_gap_eV": 6.9, "zero_point_energy_kJ_per_mol": 13.7, "entropy_at_298_K_J_per_mol_K": 375, "atoms_Å": "Br 0.000 0.000 0.000; Si 0.216 -0.682 -2.072; Br -1.769 -0.941 -2.965; Br 1.286 -2.595 -2.103; Br 1.345 0.806 -3.218"}}, {"species": "Br", "spin_in_ωB97M-V": "doublet"}, {"species": "SiBr3", "spin_in_ωB97M-V": "doublet", "in_PBE0-D3(BJ)": {"bond_lengths_Å": {"Si–Br": [2.21]}, "atoms_Å": "Br 0.000 0.000 0.000; Si -1.022 -0.839 -1.774; Br -1.176 -3.039 -1.588; Br -3.040 0.046 -1.972"}}], "relaxed_again_in_plane_waves": {"method": "From the same search, relaxed in rev-vdW-DF2 with the spin held, and with vibrations by finite differences. Its entropy is harmonic, at 1 bar, with softer modes raised to 50 cm⁻¹.", "species": [{"species": "SiBr4", "in_rev-vdW-DF2": {"spin": "singlet", "entropy_at_298_K_J_per_mol_K": 383, "wavenumbers_cm⁻¹_(imaginary_as_negative)": "81 81 127 127 127 232 468 468 468"}}]}, "run_times": ["search over shapes, conformers and spins, with the learned potential OrbMol-v2, 2 runs (4 to 5 atoms): 11 to 14 s each on 4 vCPUs (AMD EPYC, Intel Xeon).", "rev-vdW-DF2 relaxations and vibrations in plane waves, in the DFT code (5 atoms): 310 s on 8 vCPUs (AMD EPYC).", "single points in four functionals in plane waves, in the DFT code, 4 runs (1 to 5 atoms): 53 to 257 s each on 8 vCPUs (AMD EPYC).", "PBE0-D3(BJ) relaxations and vibrations, in the DFT code, 3 runs (1 to 5 atoms): 6 to 458 s each on 4 vCPUs (AMD EPYC).", "single points in four functionals, with PBE0's charges and bond orders, in the DFT code, 3 runs (1 to 5 atoms): 5 to 99 s each on 4 vCPUs (AMD EPYC).", "survey of the ways to fall apart, with the learned potential OrbMol-v2 (5 atoms): 24 s on 4 vCPUs (Intel Xeon).", "CCSD(T) in a triple-zeta basis, and MP2 in a quadruple-zeta one, in the DFT code (5 atoms): 37 s on 16 vCPUs (AMD EPYC).", "CCSD(T) in a triple-zeta basis, and MP2 in a quadruple-zeta one, in the DFT code (1 atoms): 4 s on 4 vCPUs (AMD EPYC).", "CCSD(T) in a triple-zeta basis, and MP2 in a quadruple-zeta one, in the DFT code (4 atoms): 152 s on 8 vCPUs (AMD EPYC)."]}